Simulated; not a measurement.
{"material": "Ta(110) on Ta-ended Ta₂N(0001) (ε-Fe₂N structure)", "family": "metal films on conducting carbides and nitrides", "design": {"metal": "Ta(110)", "substrate": "Ta2N(0001):Ta"}, "interface": "Ta(110) on Ta-ended Ta₂N(0001) (ε-Fe₂N structure)", "metal_structure": "bcc", "model": "A clean film on a clean face, at 0 K. It is strained to a common cell with at least six of its atoms to a layer, and never to a smaller one or a multiple of that, even where the two lattices match, so it usually meets the face at many different sites. The work of adhesion is the work to part them, or twice the metal's surface energy if that is less. The contact angle follows from it by the Young–Dupré equation.", "method": "r²SCAN+rVV10 with PAW at 450 eV, in the DFT code. The learned potential PET-MAD searched for the face's reconstruction and the film's placing, and DFT relaxed the lowest that it found, with the ceramic's lower half held and the film's outer layers rigid. There is no dipole correction. Each material's crystal and surface energy, and an insulator's band edges, were calculated once beforehand, and aren't among this design's timed runs.", "check_against_measurements": {"summary": "The work of adhesion was compared with published wetting, mostly read at second hand (Samsonov 1980, Xiao 1996, Nicholas 1998, Frage 2002, and others). Nearly all is of liquid drops, whose works were divided by 0.78, the median ratio of the liquids' measured tensions to the calculated surface energies. Only six pairs on these crystals were scored, too few for a verdict. Changes between Ag, Cu, Co and Ni on TiN were 0.89 J/m² off, against 1.68 for predicting none. The one change of substrate was 2.7 J/m² off, against a single doubtful angle for Co on ZrN, so the least change is supported only for a change of metal. On TiN and TiC, Ag, Cu, Co and Sn came out 0.5 to 1.2 J/m² too high. Pairs that reacted in the laboratory or were disputed were left out, though some are allowed here, such as Co on TiC. The angle was not scored, and the height is unchecked. Those six are all on the rock salt structure. Two that were found later, Cu on Mo₂C and Ag on Ti₂SnC, were missed by 0.1 and 0.2 J/m². The second was calculated to wet fully, so its value is just twice silver's surface energy. The other structures are unchecked, as are films of Sb, Bi and compounds.", "properties": {"work of adhesion": {"bar": "missed, with an error in a change of 1.30 J/m² where at most 0.45 was allowed, on 4 independent changes where 8 were needed", "least_change_taken_as_resolved": "1.5 J/m²"}}}, "warnings": ["This face's ending names its highest atoms, or an ionic crystal's highest cation, which needn't make up its whole outer plane."], "work_of_adhesion_J_per_m2": 5.72, "work_to_part_J_per_m2": 5.89, "work_to_part_before_sides_relax_J_per_m2": 6.06, "work_to_part_by_PET_MAD_J_per_m2": 5.36, "given_back_as_sides_relax_J_per_m2": {"film": 0.06, "ceramic": 0.11}, "contact_angle_degrees": 0, "metal_surface_energy_J_per_m2": 2.86, "ceramic_surface_energy_mean_of_both_faces_J_per_m2": 3.24, "first_layer_above_highest_ceramic_atom_angstrom": 2.35, "first_layer_to_nearest_ceramic_atom": {"Ta–Ta": {"least_angstrom": 2.79, "mean_angstrom": 2.82, "film_atoms": 13, "film_atoms_near_the_least": 13, "near_means_within_angstrom": 0.35}, "Ta–N": {"least_angstrom": 3.68, "mean_angstrom": 4.14, "film_atoms": 13, "film_atoms_near_the_least": 4, "near_means_within_angstrom": 0.35}}, "in_the_top_angstrom_of_a_cell_of_the_bare_face": "3 Ta", "area_angstrom2": 96.5, "film_principal_strains": [0.0055, -0.0383], "angle_as_laid_between_film_shortest_in_plane_bond_and_face_shortest_repeat_degrees": 21.8, "k_mesh": [5, 2, 1], "crystals": ["Ta₂N is indexed in P-31m, with a = 5.279 Å, c = 4.921 Å, as DFT relaxed it. It started from the Materials Project's entry mp-1079438, which PET-MAD relaxed first."], "structure_relaxed_by_PET_MAD": {"cell_angstrom": [[5.279, 0.0, 0.0], [0.0, 18.287, 0.0], [0.0, 0.0, 28.871]], "elements": ["Ta", "Ta", "Ta", "Ta", "Ta", "Ta", "Ta", "Ta", "Ta", "Ta", "Ta", "Ta", "N", "N", "N", "N", "Ta", "Ta", "Ta", "Ta", "Ta", "Ta", "Ta", "Ta", "Ta", "Ta", "Ta", "Ta", "N", "N", "N", "N", "N", "N", "N", "N", "Ta", "Ta", "Ta", "Ta", "Ta", "Ta", "Ta", "Ta", "Ta", "Ta", "Ta", "Ta", "N", "N", "N", "N", "Ta", "Ta", "Ta", "Ta", "Ta", "Ta", "Ta", "Ta", "Ta", "Ta", "Ta", "Ta", "N", "N", "N", "N", "N", "N", "N", "N", "Ta", "Ta", "Ta", "Ta", "Ta", "Ta", "Ta", "Ta", "Ta", "Ta", "Ta", "Ta", "Ta", "Ta", "Ta", "Ta", "Ta", "Ta", "Ta", "Ta", "Ta", "Ta", "Ta", "Ta", "Ta", "Ta", "Ta", "Ta", "Ta", "Ta", "Ta", "Ta", "Ta", "Ta", "Ta", "Ta", "Ta", "Ta", "Ta", "Ta", "Ta", "Ta", "Ta", "Ta", "Ta", "Ta", "Ta", "Ta", "Ta", "Ta", "Ta", "Ta"], "positions_angstrom": [[1.636, 6.078, 13.813], [4.142, 10.633, 13.813], [2.017, 15.417, 13.822], [4.498, 1.63, 13.799], [4.18, 7.572, 13.812], [1.634, 12.262, 13.779], [4.604, 16.872, 13.89], [1.745, 3.081, 13.85], [1.542, 9.066, 13.897], [4.518, 13.85, 13.832], [1.903, 0.164, 13.784], [4.335, 4.615, 13.824], [-0.104, 9.139, 12.572], [2.711, 13.733, 12.624], [0.07, 18.336, 12.561], [2.596, 4.578, 12.541], [0.816, 7.634, 11.375], [3.563, 12.224, 11.377], [0.89, 16.782, 11.359], [3.479, 3.045, 11.365], [3.464, 6.059, 11.332], [0.874, 10.662, 11.418], [3.54, 15.223, 11.33], [0.873, 1.499, 11.3], [3.489, 9.136, 11.345], [0.97, 13.738, 11.354], [3.566, -0.017, 11.366], [0.857, 4.553, 11.346], [2.603, 7.618, 10.112], [5.304, 12.195, 10.12], [2.649, 16.768, 10.105], [5.253, 3.05, 10.099], [-0.015, 6.096, 10.112], [2.629, 10.69, 10.122], [0.025, 15.244, 10.106], [2.657, 1.512, 10.1], [1.76, 6.095, 8.859], [4.4, 10.667, 8.859], [1.76, 15.238, 8.859], [4.4, 1.523, 8.859], [4.4, 7.62, 8.859], [1.76, 12.192, 8.859], [4.4, 16.764, 8.859], [1.76, 3.049, 8.859], [1.759, 9.143, 8.859], [4.398, 13.715, 8.859], [1.759, 0.0, 8.859], [4.398, 4.572, 8.859], [0.0, 9.143, 7.675], [2.64, 13.715, 7.675], [0.0, 18.286, 7.675], [2.64, 4.571, 7.675], [0.904, 7.578, 6.427], [3.543, 12.15, 6.427], [0.904, 16.722, 6.427], [3.543, 3.007, 6.427], [3.543, 6.136, 6.427], [0.903, 10.707, 6.427], [3.543, 15.279, 6.427], [0.903, 1.564, 6.427], [3.474, 9.143, 6.427], [0.834, 13.715, 6.427], [3.474, -0.0, 6.427], [0.834, 4.572, 6.427], [2.64, 7.62, 5.5], [0.001, 12.191, 5.5], [2.64, 16.763, 5.5], [0.001, 3.048, 5.5], [0.0, 6.095, 5.5], [2.64, 10.667, 5.5], [0.0, 15.239, 5.5], [2.64, 1.524, 5.5], [7.265, 10.815, 16.222], [4.901, 9.422, 16.275], [7.802, 8.004, 16.265], [6.726, 13.638, 16.238], [4.363, 12.234, 16.187], [6.228, 16.427, 16.247], [3.811, 15.055, 16.282], [5.905, 19.243, 16.196], [8.676, 17.833, 16.206], [5.64, 22.085, 16.205], [8.413, 20.658, 16.195], [5.355, 24.92, 16.199], [8.15, 23.503, 16.213], [8.662, 10.121, 18.631], [6.251, 8.713, 18.634], [3.828, 7.298, 18.623], [8.207, 12.924, 18.62], [5.795, 11.522, 18.621], [7.746, 15.736, 18.638], [5.338, 14.323, 18.634], [7.359, 18.554, 18.621], [4.905, 17.143, 18.618], [7.011, 21.363, 18.613], [4.546, 19.958, 18.617], [6.656, 24.179, 18.618], [4.196, 22.771, 18.621], [7.203, 10.814, 21.041], [4.767, 9.407, 21.041], [7.609, 8.001, 21.041], [6.797, 13.627, 21.041], [4.361, 12.221, 21.041], [6.391, 16.441, 21.041], [3.955, 15.034, 21.041], [5.985, 19.254, 21.041], [8.828, 17.847, 21.041], [5.579, 22.067, 21.041], [8.422, 20.661, 21.041], [5.173, 24.881, 21.041], [8.015, 23.474, 21.041], [8.625, 10.11, 23.371], [6.188, 8.704, 23.371], [3.752, 7.297, 23.371], [8.218, 12.924, 23.371], [5.782, 11.517, 23.371], [7.812, 15.737, 23.371], [5.376, 14.331, 23.371], [7.406, 18.551, 23.371], [4.97, 17.144, 23.371], [7.0, 21.364, 23.371], [4.564, 19.957, 23.371], [6.594, 24.177, 23.371], [4.158, 22.771, 23.371]]}, "structure_relaxed_by_DFT": {"cell_angstrom": [[5.279, 0.0, 0.0], [0.0, 18.287, 0.0], [0.0, 0.0, 28.871]], "elements": ["Ta", "Ta", "Ta", "Ta", "Ta", "Ta", "Ta", "Ta", "Ta", "Ta", "Ta", "Ta", "N", "N", "N", "N", "Ta", "Ta", "Ta", "Ta", "Ta", "Ta", "Ta", "Ta", "Ta", "Ta", "Ta", "Ta", "N", "N", "N", "N", "N", "N", "N", "N", "Ta", "Ta", "Ta", "Ta", "Ta", "Ta", "Ta", "Ta", "Ta", "Ta", "Ta", "Ta", "N", "N", "N", "N", "Ta", "Ta", "Ta", "Ta", "Ta", "Ta", "Ta", "Ta", "Ta", "Ta", "Ta", "Ta", "N", "N", "N", "N", "N", "N", "N", "N", "Ta", "Ta", "Ta", "Ta", "Ta", "Ta", "Ta", "Ta", "Ta", "Ta", "Ta", "Ta", "Ta", "Ta", "Ta", "Ta", "Ta", "Ta", "Ta", "Ta", "Ta", "Ta", "Ta", "Ta", "Ta", "Ta", "Ta", "Ta", "Ta", "Ta", "Ta", "Ta", "Ta", "Ta", "Ta", "Ta", "Ta", "Ta", "Ta", "Ta", "Ta", "Ta", "Ta", "Ta", "Ta", "Ta", "Ta", "Ta", "Ta", "Ta", "Ta", "Ta"], "positions_angstrom": [[1.638, 6.08, 13.782], [4.225, 10.657, 13.791], [1.95, 15.366, 13.808], [4.482, 1.626, 13.779], [4.202, 7.56, 13.78], [1.64, 12.228, 13.747], [4.558, 16.844, 13.842], [1.744, 3.042, 13.804], [1.638, 9.105, 13.824], [4.488, 13.784, 13.795], [1.892, 0.132, 13.779], [4.357, 4.603, 13.798], [-0.085, 9.131, 12.559], [2.676, 13.732, 12.582], [0.06, 18.326, 12.56], [2.605, 4.575, 12.536], [0.851, 7.613, 11.385], [3.542, 12.204, 11.373], [0.898, 16.767, 11.367], [3.5, 3.034, 11.366], [3.492, 6.079, 11.351], [0.863, 10.663, 11.394], [3.546, 15.254, 11.355], [0.887, 1.519, 11.327], [3.48, 9.14, 11.359], [0.914, 13.735, 11.358], [3.54, -0.005, 11.372], [0.847, 4.557, 11.356], [2.617, 7.617, 10.119], [5.294, 12.194, 10.123], [2.65, 16.767, 10.111], [5.263, 3.046, 10.108], [-0.01, 6.095, 10.117], [2.625, 10.679, 10.127], [0.012, 15.246, 10.107], [2.653, 1.516, 10.107], [1.76, 6.095, 8.859], [4.4, 10.667, 8.859], [1.76, 15.238, 8.859], [4.4, 1.523, 8.859], [4.4, 7.62, 8.859], [1.76, 12.192, 8.859], [4.4, 16.764, 8.859], [1.76, 3.049, 8.859], [1.759, 9.143, 8.859], [4.398, 13.715, 8.859], [1.759, 0.0, 8.859], [4.398, 4.572, 8.859], [0.0, 9.143, 7.675], [2.64, 13.715, 7.675], [0.0, 18.286, 7.675], [2.64, 4.571, 7.675], [0.904, 7.578, 6.427], [3.543, 12.15, 6.427], [0.904, 16.722, 6.427], [3.543, 3.007, 6.427], [3.543, 6.136, 6.427], [0.903, 10.707, 6.427], [3.543, 15.279, 6.427], [0.903, 1.564, 6.427], [3.474, 9.143, 6.427], [0.834, 13.715, 6.427], [3.474, -0.0, 6.427], [0.834, 4.572, 6.427], [2.64, 7.62, 5.5], [0.001, 12.191, 5.5], [2.64, 16.763, 5.5], [0.001, 3.048, 5.5], [0.0, 6.095, 5.5], [2.64, 10.667, 5.5], [0.0, 15.239, 5.5], [2.64, 1.524, 5.5], [7.257, 10.786, 16.174], [4.889, 9.393, 16.219], [7.788, 7.982, 16.23], [6.803, 13.65, 16.168], [4.386, 12.232, 16.151], [6.257, 16.446, 16.229], [3.89, 15.061, 16.238], [5.906, 19.246, 16.174], [8.695, 17.834, 16.188], [5.652, 22.071, 16.182], [8.408, 20.65, 16.175], [5.335, 24.893, 16.189], [8.145, 23.482, 16.181], [8.68, 10.133, 18.588], [6.259, 8.73, 18.587], [3.83, 7.313, 18.579], [8.227, 12.92, 18.585], [5.823, 11.525, 18.576], [7.776, 15.71, 18.596], [5.362, 14.308, 18.593], [7.376, 18.541, 18.567], [4.928, 17.122, 18.571], [7.022, 21.357, 18.557], [4.558, 19.952, 18.571], [6.658, 24.18, 18.566], [4.205, 22.767, 18.573], [7.221, 10.81, 20.938], [4.784, 9.404, 20.938], [7.627, 7.997, 20.938], [6.814, 13.624, 20.938], [4.378, 12.217, 20.938], [6.408, 16.437, 20.938], [3.972, 15.03, 20.938], [6.002, 19.25, 20.938], [8.845, 17.844, 20.938], [5.596, 22.064, 20.938], [8.439, 20.657, 20.938], [5.19, 24.877, 20.938], [8.033, 23.47, 20.938], [8.642, 10.107, 23.268], [6.205, 8.7, 23.268], [3.769, 7.294, 23.268], [8.236, 12.92, 23.268], [5.799, 11.514, 23.268], [7.83, 15.734, 23.268], [5.393, 14.327, 23.268], [7.424, 18.547, 23.268], [4.987, 17.14, 23.268], [7.018, 21.36, 23.268], [4.581, 19.954, 23.268], [6.611, 24.174, 23.268], [4.175, 22.767, 23.268]]}, "work_of_adhesion_is_capped": "The calculated work to part is larger than the metal's own work of cohesion, so the work of adhesion is the latter. The work to part is the interface's, and a margin of under about 0.1 J/m² doesn't settle which would break first.", "run_times": ["search of a film's placings with PET-MAD (124 atoms): 75 s on 16 vCPUs (AMD EPYC).", "r²SCAN+rVV10 relaxation of a slab, 5 runs (52 to 124 atoms): 52 to 709 s each on 16 vCPUs (AMD EPYC, Intel Xeon)."]}